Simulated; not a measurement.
{"formula": "Cs2PdI2Cl4", "space_group": "I4/mmm", "property": "spin–orbit splittings at the band edges", "method": {"name": "r²SCAN with spin–orbit coupling", "program": "dft", "known_error": "In our tests on 11 semiconductors with no atom heavier than tellurium, r²SCAN's split-off energies were typically 5% under the measured ones (in Carrier and Wei, arXiv:cond-mat/0403409), while its gaps are usually too narrow, and its spin splittings have had only one test against measurement (Sakano et al., arXiv:1205.3005)."}, "notes": ["The bands, and so the gap, were made self-consistent with spin–orbit coupling, with no atom moved.", "The crystal has an inversion, which with time reversal keeps every level twofold, so no band's spins are split.", "Coordinates of k are in the reciprocal axes of the conventional cell.", "The remaining notes are on the crystal's structure and ground state.", "With spin–orbit coupling a gap in r²SCAN+rVV10 is usually too narrow, so it needn't be nearer the real one than the gap without."], "caution": "The crystal's structure or ground state is in some doubt; see the notes after the results.", "values": {"r²SCAN_gap_without_the_coupling_eV": 0.9, "r²SCAN_gap_with_the_coupling_eV": 0.67, "valence_top_at": "Γ", "conduction_bottom_at": "zone-boundary point k = (0, 0, 1)", "valence_spin_splitting_meV": 0, "valence_spin_splitting_coefficient_α_eV_Å": 0, "conduction_spin_splitting_meV": 0, "conduction_spin_splitting_coefficient_α_eV_Å": 0}, "structure": {"cell": {"a": 8.082, "c": 8.817}, "sites": [["Cs", "4d", 0, 0.5, 0.25], ["Pd", "2a", 0, 0, 0], ["I", "4e", 0, 0, 0.3391], ["Cl", "8h", 0.2026, 0.2026, 0]], "relaxed_in": "r²SCAN+rVV10", "starting_structure": "a measured one from the Crystallography Open Database"}, "ground_state": {"method": "r²SCAN+rVV10", "program": "dft", "energy_above_hull_meV_per_atom": 0, "magnetic_order": "none"}, "notes_on_the_results": {"notes": ["Without the coupling, the valence edge at Γ has three levels within 167 meV. With it, the second pair of levels there lies 210 meV lower than the first, and the third 711 meV lower. The closest fit to one threefold level has a split-off energy of 591 meV. That doesn't count as a value, since the fit misses one of the levels by 56 meV.", "Without the coupling, the conduction edge isn't a threefold level that lies clear of the other bands, so it gets no split-off energy.", "The remaining notes are on the crystal's structure and ground state.", "In our tests on compounds of Rh, Ir, Pd, Pt or Au with oxygen or a halogen, so narrow a gap in r²SCAN+rVV10 was typically 45 to 65% narrower than HSE06's, which may itself be too wide."]}, "run_times": {"this_property": ["r²SCAN single point, 2 runs (9 atoms): 7 s (32 k-points) and 9 s (5×5×5 k-mesh) on 4 vCPUs (AMD EPYC).", "r²SCAN single point with band energies, 2 runs (9 atoms, 5×5×5 k-mesh): 9 s (bands at 10 k-points) and 15 s (bands at 57 k-points) on 4 vCPUs (AMD EPYC).", "r²SCAN+SOC single point with band energies (9 atoms, 75 k-points, with a search for the band edges over many further k-points): 9 s on 16 vCPUs (AMD EPYC).", "Together these used 5.1 vCPU-minutes."]}}